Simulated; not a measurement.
{"formula": "K2CdPo2", "space_group": "Ibam", "property": "relaxed structure and formation energy", "method": {"name": "r²SCAN+rVV10", "program": "our DFT code", "known_error": "On compounds with a large volume per atom in our tests, it missed measured formation enthalpies by 0.06 eV per atom and volumes by 1.7% on average."}, "notes": ["A learned potential took the relaxation's first steps, and DFT finished it. No distortion of lower symmetry was looked for, except any that an order of spins or orbitals brings, so the crystal may be unstable against one.", "The values with spin–orbit coupling rest on a further run, with no atom moved. All the others leave it out. In our tests on six compounds, our DFT code and VASP differed by 0.01 eV per atom on average in the coupling's effect on the formation energy.", "The hull is built from a list of measured and predicted phases of these elements, in the same method. Most of those were relaxed by a learned potential and then loosely by DFT, which in a few left the potential's cell as it was.", "Without spin–orbit coupling, which lowers free atoms of Tl, Pb, Bi and Po, the cohesive energy is too high.", "The density takes Po's mass number as 209.", "Our list of phases has no other structure of this formula, so none was compared.", "Nearly all the compounds of Po from which the hull is built are copies of like elements' compounds, so a missing competing phase is likelier than usual.", "Polonium has no stable isotope, so this crystal is radioactive.", "Without spin–orbit coupling, the gap in r²SCAN+rVV10 of a compound of Pb, Bi or Po can be far wider than the real one, as it is in PbTe and Bi₂Te₃.", "With spin–orbit coupling a gap in r²SCAN+rVV10 is usually too narrow, so it needn't be nearer the real one than the gap without."], "values": {"formation_energy_eV_per_atom": -0.86, "energy_above_hull_meV_per_atom": 0, "cohesive_energy_eV_per_atom": 2.47, "band_gap_eV": 1.56, "gap_is_direct": true, "least_direct_gap_eV": 1.56, "density_g_per_cm3": 5.08, "volume_Å3_per_atom": 39.78, "magnetic_order": "none", "formation_energy_with_spin_orbit_eV_per_atom": -0.791, "band_gap_with_spin_orbit_eV": 0.9, "least_direct_gap_with_spin_orbit_eV": 0.9, "dimensions_of_bonding": 3, "is_polar": false, "nearest_neighbours_Å": {"Cd–Po": 2.94, "K–Po": 3.57}, "neighbours": {"K": "6 Po at 3.57 to 3.97 Å and 2 Cd at 3.59 Å", "Cd": "4 Po at 2.94 Å and 4 K at 3.59 Å", "Po": "2 Cd at 2.94 Å (76° apart) and 6 K at 3.57 to 3.97 Å"}, "shortest_distances_of_other_pairs_Å": {"Cd–Cd": 3.64}, "lowest_mixture_of_other_formulas": [{"formula": "K2Cd2Po3", "space_group": "P2_1/c", "share_of_atoms": 0.56, "formation_energy_eV_per_atom": -0.706, "structure_is_by_analogy": true}, {"formula": "K6CdPo4", "space_group": "P6_3mc", "share_of_atoms": 0.44, "formation_energy_eV_per_atom": -0.997, "structure_is_by_analogy": true}], "energy_above_that_mixture_meV_per_atom": -26}, "structure": {"cell": {"a": 7.549, "b": 14.485, "c": 7.277}, "sites": [["K", "8j", 0.1861, 0.3622, 0], ["Cd", "4a", 0, 0, 0.25], ["Po", "8j", 0.2104, 0.1159, 0]], "relaxed_in": "r²SCAN+rVV10", "before_relaxation": {"source": "a guess, made by putting other elements into another crystal's structure, with its cell estimated from like compounds, by learned potentials and a fit to DFT's volumes", "space_group": "Ibam", "cell": {"a": 7.594, "b": 14.507, "c": 7.34}, "sites": [["K", "8j", 0.1845, 0.3612, 0], ["Cd", "4a", 0, 0, 0.25], ["Po", "8j", 0.2085, 0.1154, 0]]}}, "notes_on_the_results": {"notes": ["The formation energy is relative to bcc K, hcp Cd and simple cubic Po.", "The relaxed crystal is itself among the listed phases, one built by analogy with a form of K₂ZnTe₂.", "No moments survive from a start with parallel spins.", "The band gap is direct, at Γ."]}, "run_times": {"relaxation_and_ground_state": ["The learned potential PET-MAD, first guess at the structure, which DFT may not use (10 atoms): 9 s on 4 vCPUs (AMD EPYC).", "Our DFT code, r²SCAN+rVV10 single point, 2 runs (10 atoms): 36 s (16 k-points) and 83 s (3×3×3 k-mesh, spin-polarised) on 4 vCPUs (Intel Xeon).", "Our DFT code, r²SCAN+rVV10 relaxation (10 atoms, 3×3×3 k-mesh, 12 steps): 6.7 min on 4 vCPUs (Intel Xeon).", "Our DFT code, r²SCAN+rVV10 relaxation (10 atoms, 96 k-points, 2 steps): 25 s on 16 vCPUs (Intel Xeon).", "Our DFT code, r²SCAN+rVV10 single point with band energies, 2 runs (10 atoms, 32 k-points): 64 s (bands at 4 k-points) and 70 s (bands at 30 k-points) on 4 vCPUs (Intel Xeon).", "Our DFT code, r²SCAN+rVV10+SOC single point with band energies, 2 runs (10 atoms, 16 k-points): 48 s (bands at 9 k-points) and 3.4 min (with a search for the band edges over many further k-points) on 16 vCPUs (Intel Xeon).", "Together these used 2.0 vCPU-hours."]}}